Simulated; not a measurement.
{"formula": "CoRh3Sb4", "space_group": "Pm", "property": "Mössbauer parameters", "of": {"nucleus": "121Sb"}, "method": {"name": "r²SCAN", "program": "dft", "known_error": "In our tests its isomer shifts missed 16 measured ones by 0.5 mm/s on average, and its quadrupole couplings missed 83 measured ones of various elements, three of them Sb's, by 10% in the median."}, "notes": ["The parameters are for atoms at rest. Velocities are for the γ ray of 37.13 keV. The coupling is eQVzz, for the ground level's tabulated quadrupole moment Q of −543 mb (Stone, IAEA, INDC(NDS)-0833, 2021). A site's number counts its element's sites in the structure's order.", "The hyperfine field rests on the calculated magnetic order, leaves out its orbital and dipolar parts, and isn't given as a value. At Sb in Pd₂MnSb it was 15% too large (Phys. Rev. C 13, OSTI 7362589).", "The isomer shift is against InSb, from the density at the nucleus by a straight line that is fitted to the measured shifts of 16 sites. In our tests that line put InSb itself at +0.47 mm/s, and not at zero. How well it ranks similar crystals hasn't been tested.", "Spin–orbit coupling is left out, which can move the gradients at and beside Sb. In our tests it moved some heavy elements' by next to nothing, and Bi's in Bi₂Se₃ by over half.", "The gradients are those of the magnetic state, whose order, uneven filling of the orbitals or slight distortion can give a site a gradient or an asymmetry that the structure's symmetry forbids.", "The remaining notes are on the crystal's structure and ground state.", "r²SCAN puts the magnetic metals Cr, Fe and Co too low in energy beside many of their compounds, so one that has been made can seem unstable, most of all where that element is among its competing phases."], "caution": "The crystal's structure or ground state is in some doubt; see the notes after the results.", "values": {"sites": {"Sb1": {"isomer_shift_mm_per_s": 1.08, "quadrupole_coupling_mm_per_s": -3.17, "Vzz_1e21_V_per_m2": 7.22, "asymmetry": 0.56, "Vzz_axis": "at 52° to its shortest bond (to Co)", "contact_hyperfine_field_T": null}, "Sb2": {"isomer_shift_mm_per_s": 1.07, "quadrupole_coupling_mm_per_s": -3.9, "Vzz_1e21_V_per_m2": 8.9, "asymmetry": 0.55, "Vzz_axis": "at 67° to its shortest bond (to Co)", "contact_hyperfine_field_T": null}, "Sb3": {"isomer_shift_mm_per_s": 1.05, "quadrupole_coupling_mm_per_s": -4.75, "Vzz_1e21_V_per_m2": 10.8, "asymmetry": 0.09, "Vzz_axis": "at 50° to its shortest bond (to Co)", "contact_hyperfine_field_T": null}, "Sb4": {"isomer_shift_mm_per_s": 1.1, "quadrupole_coupling_mm_per_s": -4.36, "Vzz_1e21_V_per_m2": 9.94, "asymmetry": 0.1, "Vzz_axis": "at 77° to its shortest bond (to Co)", "contact_hyperfine_field_T": null}}, "mean_isomer_shift_mm_per_s": 1.07}, "structure": {"cell": {"a": 5.531, "b": 3.943, "c": 6.825, "beta": 90.12}, "sites": [["Co", "1a", 0, 0, 0], ["Rh", "1a", 0.4996, 0, 0.0196], ["Rh", "1b", 0.4927, 0.5, 0.4943], ["Rh", "1b", 0.9919, 0.5, 0.5223], ["Sb", "1a", 0.2256, 0, 0.3379], ["Sb", "1a", 0.7332, 0, 0.6807], ["Sb", "1b", 0.2504, 0.5, 0.8472], ["Sb", "1b", 0.7727, 0.5, 0.1699]], "relaxed_in": "r²SCAN", "starting_structure": "a calculated one from the Open Quantum Materials Database"}, "ground_state": {"method": "r²SCAN", "program": "dft", "energy_above_hull_meV_per_atom": 67, "magnetic_order": "antiferromagnetic"}, "notes_on_the_results": {"notes": ["At Sb1 the calculation gives a contact hyperfine field of size 7.5 T.", "At Sb2 the calculation gives a contact hyperfine field of size 2.2 T.", "At Sb3 the calculation gives a contact hyperfine field of zero.", "At Sb4 the calculation gives a contact hyperfine field of zero.", "By Löwdin's projections, Sb2's valence shell holds 1.61 s and 3.26 p electrons, of which the p orbital along the axis of Vzz holds 1.05 electrons, and the two across it 1.11 each on average; Sb3's valence shell holds 1.63 s and 3.31 p electrons, of which the p orbital along the axis of Vzz holds 1.06 electrons, and the two across it 1.13 each on average; Sb4's valence shell holds 1.62 s and 3.33 p electrons, of which the p orbital along the axis of Vzz holds 1.05 electrons, and the two across it 1.14 each on average. These counts move charge from anions to cations, so they compare only between sites with like neighbours, and to about 0.03 electron. In our tests an imbalance of under 0.2 electron followed the gradient poorly. In a few test crystals an s electron was worth about −19 mm/s of shift, and a p electron +1.", "The remaining notes are on the crystal's structure and ground state.", "Only some starts reach its moments, and DFT often gives such a metal moments that the real one lacks, so this one's may not be real."]}, "run_times": {"this_property": ["r²SCAN single point with electric field gradients, 2 runs (16 atoms, spin-polarised): 2.2 min (300 k-points) and 3.3 min (648 k-points) on 16 vCPUs (AMD EPYC).", "r²SCAN single point (16 atoms, 384 k-points, spin-polarised): 2.8 min on 16 vCPUs (AMD EPYC).", "Together these used 2.2 vCPU-hours."]}}